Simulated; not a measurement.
{"formula": "PbO", "space_group": "P4/nmm", "property": "one free layer's structure and bands, and the energy to peel it off the crystal", "method": {"name": "r²SCAN+rVV10, with HSE06 for the gap that is marked so", "program": "dft", "known_error": "In our tests its exfoliation energies lay within the wide scatter of measurements for three crystals and 35% under the one measurement for a fourth, the gaps of 11 monolayers were on average a fifth narrower than tunnelling spectra give on a substrate (which itself narrows them), and the ionisation energies of three dichalcogenides were within 0.15 eV of the usual values on a substrate, so that with the narrow gaps their affinities came out 0.4 to 0.6 eV too large, while wide-gap BN's ionisation energy was 1.5 eV too small. Those tests were all without HSE06."}, "notes": ["The layer's other figures leave out spin–orbit coupling.", "The layer was relaxed with about 14 Å of vacuum between its images, keeping its symmetry, and wasn't tested for distortions or unstable vibrations. Its cell is converged to about 0.3% by its stress, with any steps made between relaxations in fixed cells.", "The space group and the ground state are the bulk crystal's, as are the sizes of the errors in the later notes, though their warnings about the method hold for the layer too.", "The remaining notes are on the crystal's structure and ground state.", "The gap in r²SCAN+rVV10 is typically 20 to 30% too narrow, by our tests."], "caution": "Some of these results are doubtful; see the notes after them.", "values": {"exfoliation_energy_meV_per_Å2": 22.2, "exfoliation_energy_meV_per_atom": 88, "layer_band_gap_eV": 3.24, "layer_gap_is_direct": true, "layer_valence_top_at": "Γ", "layer_conduction_bottom_at": "Γ", "layer_band_gap_hse06_eV": 3.64, "layer_band_gap_with_spin_orbit_eV": 3.14, "layer_ionisation_energy_eV": 4.97, "layer_electron_affinity_eV": 1.73, "layer_magnetic_order": "none", "layer_thickness_between_outermost_nuclei_Å": 2.41, "layer_strain_when_freed_percent": -1.0, "layer_spacing_in_the_crystal_Å": 5.01, "shortest_contact_between_layers_Å": 3.86}, "structure": {"free_layer": {"layer_group_in_its_standard_setting": "p4/nmm", "cell": {"a": 3.939, "b": 3.939, "gamma": 90.0}, "columns": ["element", "x", "y", "height_Å"], "atoms": [["Pb", 0.5, 0.5, -1.207], ["Pb", 0.0, 0.0, 1.207], ["O", 0.0, 0.5, 0.0], ["O", 0.5, 0.0, 0.0]], "relaxed_in": "r²SCAN+rVV10"}, "bulk_crystal": {"origin_choice": 2, "cell": {"a": 3.978, "c": 5.012}, "sites": [["Pb", "2c", 0.25, 0.25, 0.2363], ["O", "2a", 0.75, 0.25, 0]], "relaxed_in": "r²SCAN+rVV10", "starting_structure": "a measured one from the Crystallography Open Database"}}, "ground_state": {"method": "r²SCAN+rVV10", "program": "dft", "energy_above_hull_meV_per_atom": 0, "magnetic_order": "none"}, "notes_on_the_results": {"notes": ["Where the edges lie is less sure than the gap, since other valleys may come close.", "In HSE06, by the DFT code, at the same positions and without spin–orbit coupling, the layer's gap is 3.64 eV, direct or nearly so. The crystal's gap in HSE06 is 1.89 eV.", "In the DFT code's r²SCAN+rVV10, the layer's gap is 3.14 eV with spin–orbit coupling and 3.24 eV without.", "The shortest contact between the crystal's layers is Pb–Pb, which may be partly a chemical bond, unlike those in the van der Waals crystals of our tests."]}, "run_times": {"this_property": ["r²SCAN+rVV10 single point, 5 runs (4 atoms): from 4 s to 10 s (both of those: 6×6×6 k-mesh) on 4 vCPUs, summing to 37 s.", "r²SCAN+rVV10 relaxation in a fixed cell, 3 runs (4 atoms, 36 k-points, cell with vacuum, 3 steps): 15 to 27 s each on 4 vCPUs, summing to 64 s.", "r²SCAN+rVV10 single point with band energies, 4 runs (4 atoms, cell with vacuum): from 5 s (36 k-points, bands at 40 k-points) to 10 s (32 k-points, bands at 7 k-points) on 4 vCPUs, summing to 26 s.", "HSE06 single point with band energies, 2 runs (4 atoms): 24 s (216 k-points, bands at 1 k-point) and 33 s (36 k-points, bands at 3 k-points) on 16 vCPUs (Intel Xeon).", "r²SCAN+rVV10+SOC single point with band energies (4 atoms, 32 k-points, bands at 12 k-points, cell with vacuum): 38 s on 4 vCPUs (Intel Xeon).", "Together these used 26 vCPU-minutes."]}}